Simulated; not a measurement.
{"formula": "CaY2HfO6", "space_group": "R3", "property": "orbital make-up of the electronic states", "method": {"name": "r²SCAN, with Löwdin's projections of the states", "program": "our DFT code", "known_error": "In our tests on 61 crystals, our DFT code and VASP agreed within 0.05 eV on a centre and 1 point on a share nine times in ten, but another choice of orbitals often changes a share by 10 to 60% of itself, and typically moves a centre by 0.1 eV, or by 0.3 for an early metal's d and 0.7 for a metal's p."}, "notes": ["Our DFT code projects the states on free atoms' orbitals, made orthogonal by Löwdin's method, and our own script averages over energy, so counts and shares are approximate.", "A shell's centre is the mean energy of the middle 80% of its filled states, over all its element's atoms, and its marks are the means around their 10% and 90% points. Its count includes its share of the bonds, so a formally empty shell has one too.", "What a shell has below the lowest energy that is counted, as in the 2s bands of N, O and F, is left out, so its count can be short.", "Energies are from the valence-band top, and states are counted down to −12 eV. A shell may have gaps between its marks, so its centre is a mean and needn't be a level. Weight in a distant band can pull a mark far out, and the centre too.", "The shares of the highest filled and the lowest empty state are means over any states that are degenerate with them. Those within 0.3 eV can differ, since a flatter band nearby can outweigh that state.", "The rest of the states lies in shells that aren't named, such as most elements' outer s, or in no orbital, as between the atoms. At the lowest empty state it is so large that the named shells are a poor description. Most metals' empty p shells aren't projected on, so their neighbours' counts and shares take in part of that weight.", "The empty d shell of Ca is projected on for the shares, and not for the counts.", "The d shells of Ca and Y are wide enough to take in part of the neighbours' states, so their weight in the filled states can be too high.", "These states are calculated without spin–orbit coupling, which would split Hf 5d.", "The remaining notes are on the crystal's structure and ground state.", "The gap in r²SCAN is typically 20 to 30% too narrow, by our tests."], "structure": {"cell": {"a": 5.692, "c": 14.922}, "sites": [["Ca", "3a", 0, 0, 0], ["Y", "3a", 0, 0, 0.2186], ["Y", "3a", 0, 0, 0.7212], ["Hf", "3a", 0, 0, 0.5093], ["O", "9b", 0.0073, 0.3699, 0.7803], ["O", "9b", 0.0584, 0.6732, 0.2733]], "relaxed_in": "r²SCAN", "starting_structure": "a calculated one from the Alexandria database"}, "values": {"filled_shells": {"Y 4d": {"electrons_per_atom": 1.2, "centre_eV": -2.01, "lower_mark_eV": -3.0, "upper_mark_eV": -0.7}, "Hf 5d": {"electrons_per_atom": 1.7, "centre_eV": -2.41, "lower_mark_eV": -3.0, "upper_mark_eV": -1.4}, "O 2p": {"electrons_per_atom": 5.0, "centre_eV": -1.39, "lower_mark_eV": -2.8, "upper_mark_eV": -0.2}}, "shares_within_0.3_eV_of_the_valence_band_top_percent": {"O 2p": 94, "Y 4d": 2, "Ca 3d": 1, "the rest": 3}, "shares_within_0.3_eV_of_the_conduction_band_bottom_percent": {"Y 4d": 37, "Hf 5d": 21, "Ca 3d": 11, "O 2p": 6, "the rest": 24}, "shares_of_the_highest_filled_state_percent": {"O 2p": 95, "Y 4d": 2, "Ca 3d": 1, "the rest": 2}, "shares_of_the_lowest_empty_state_percent": {"Y 4d": 15, "Hf 5d": 8, "Ca 3d": 6, "O 2p": 2, "the rest": 69}}, "ground_state": {"method": "r²SCAN", "program": "our DFT code", "energy_above_hull_meV_per_atom": 49, "magnetic_order": "none"}, "run_times": {"this_property": ["Our DFT code, r²SCAN single point with density of states, 2 runs (10 atoms, 6×6×6 k-mesh, 12×12×12 k-mesh for the density of states): 27 to 33 s each on 16 vCPUs (AMD EPYC).", "Of these, the runs added for the analysis of the shells (methods run: r²SCAN) used 7.2 vCPU-minutes.", "Of these, the runs added for the analysis of the band edges (methods run: r²SCAN) used 8.8 vCPU-minutes.", "A calculation may also rest on runs that weren't added for it."]}}